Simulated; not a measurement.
{"formula": "SrCrF6", "space_group": "C2/m", "property": "band gap", "method": {"name": "HSE06, without phonons or spin–orbit coupling", "program": "dft", "known_error": "In our tests on 44 magnetic insulators of 3d metals, HSE06 missed the measured gap, mostly an edge of absorption, by 0.7 eV on average, and was usually too wide."}, "notes": ["Excitations within a partly filled d shell can absorb light far below this gap.", "Coordinates of k are in the reciprocal axes of the conventional cell.", "The remaining notes are on the crystal's structure and ground state.", "r²SCAN+U can choose the wrong magnetic order, or give one to a crystal that really has none.", "With a U, an order of the d orbitals can distort a crystal far more than it really does."], "caution": "The crystal's structure or ground state is in some doubt; see the notes after the results.", "structure": {"cell": {"a": 6.209, "b": 7.191, "c": 4.6, "beta": 103.1}, "sites": [["Sr", "2a", 0, 0, 0], ["Cr", "2d", 0, 0.5, 0.5], ["F", "4i", 0.219, 0, 0.5764], ["F", "8j", 0.1013, 0.3251, 0.7798]], "relaxed_in": "r²SCAN+U (U = 1 eV on Cr)", "starting_structure": "a measured one from the Crystallography Open Database"}, "values": {"band_gap_eV": 2.99, "gap_type": "direct", "valence_top_at": "zone-boundary point k = (0, 1, 0)", "conduction_bottom_at": "zone-boundary point k = (0, 1, 0)", "least_direct_gap_eV": 2.99, "sizes_of_the_largest_moments_within_atomic_spheres_μB": {"Cr": 1.63}}, "ground_state": {"method": "r²SCAN+U", "program": "dft", "energy_above_hull_meV_per_atom": 0, "band_gap_eV": 0.99, "magnetic_order": "ferromagnetic", "kind_of_order_is_decided_in_this_method": false}, "notes_on_the_results": {"notes": ["Both edges belong to the majority spin.", "The remaining notes are on the crystal's structure and ground state.", "The crystal's relaxation began in space group R-3m with 8 atoms in the primitive cell, and didn't keep that symmetry.", "The magnetic order is undecided, since the lowest states are too close to rank with confidence.", "The gap depends on the order: in r²SCAN+U and on the same k-points, another state, with opposed spins and no net moment, has a gap that is 0.14 eV wider."]}, "run_times": {"this_property": ["HSE06 single point with band energies (8 atoms, 75 k-points, bands at 3 k-points, spin-polarised): 57 s on 16 vCPUs (Intel Xeon)."]}}